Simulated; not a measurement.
{"formula": "Y3FePd12", "space_group": "P4/mmm", "property": "magnetic ground state among collinear orders", "method": {"name": "r²SCAN", "program": "dft", "known_error": "On metals of V to Ni other than oxides and halides in our tests, it told rightly whether a magnet has a net moment or is an antiferromagnet in 82 of 96, made strong magnets' net moments 14% too large on average, and gave moments to 13 of 22 that have no magnetic order. Its competing phases and elements may have used any of our builds. Put on one zero, their energies agreed within 0.13 meV per atom in nine of ten, but about one magnetic run in fifty ended in another state."}, "notes": ["The moments are spins alone, and a site's is that within a sphere whose radius is about 0.4 of its atom's shortest bond.", "A label such as Pd2 counts that element's sites, in the structure's order.", "r²SCAN puts the magnetic metals Cr, Fe and Co too low in energy beside many of their compounds, so one that has been made can seem unstable, most of all where that element is among its competing phases.", "Plain r²SCAN's moments in the antiferromagnetic metals that we tested were about right where the measured ones are large, but 1 to 2 μB too high where those are about 2 μB or less. Plain r²SCAN also gives moments, small or large, to many metals that have no magnetic order."], "caution": "Some of these results are doubtful; see the notes after them.", "structure": {"cell": {"a": 4.056, "c": 16.033}, "sites": [["Y", "1a", 0, 0, 0], ["Y", "2g", 0, 0, 0.2578], ["Fe", "1b", 0, 0, 0.5], ["Pd", "1c", 0.5, 0.5, 0], ["Pd", "1d", 0.5, 0.5, 0.5], ["Pd", "2h", 0.5, 0.5, 0.2581], ["Pd", "4i", 0, 0.5, 0.1291], ["Pd", "4i", 0, 0.5, 0.3885]], "relaxed_in": "r²SCAN", "starting_structure": "a calculated one from the Alexandria database"}, "values": {"magnetic_order": "antiferromagnetic", "kind_of_order_is_decided_in_this_method": false, "net_moment_μB_per_formula_unit": 0.0, "site_moments_μB": {"Fe": [3.62, -3.62], "Pd2": [0.28, -0.28], "Pd5": [0.2, -0.2]}, "list_of_orders": [{"order": "parallel spins", "energy_meV_per_magnetic_atom": 0}, {"order": "the ground state's order (spins opposed in none of the Fe–Fe pairs at 4.06 Å and all at 16.03 Å)", "energy_meV_per_magnetic_atom": 1.2}, {"order": "spins opposed in 1/4 of the Fe–Fe pairs at 4.06 Å and none at 16.03 Å", "energy_meV_per_magnetic_atom": 28}, {"order": "spins opposed in half of the Fe–Fe pairs at 4.06 Å and all at 16.03 Å", "energy_meV_per_magnetic_atom": 30}, {"order": "spins opposed in all of the Fe–Fe pairs at 4.06 Å and all at 16.03 Å", "energy_meV_per_magnetic_atom": 63}]}, "ground_state": {"method": "r²SCAN", "program": "dft", "energy_above_hull_meV_per_atom": 19}, "notes_on_the_results": {"notes": ["By their coarse meshes of k-points, the list's energies can be several meV off.", "The magnetic order is undecided, since the lowest states are too close to rank with confidence. One of them has a net moment of 4.5 μB per formula unit, and the values are for another. Spins are parallel out to 14.63 Å, and opposed in all of the Fe–Fe pairs at 16.03 Å and in none at 16.23 Å. The spins form alternating (001) layers, 16.0 Å apart.", "This is the lowest state found from eight collinear starts. The list's distances and energies, per Fe, are from rougher runs with fewer k-points, on the structure relaxed from parallel spins. With the full k-points, and relaxed only where that promised a gain, this state lies 2.7 meV per Fe below parallel spins. Relaxing this order promised next to no gain, so its structure is the one to which the parallel start relaxed. The list leaves out further states, from +32 up."]}}